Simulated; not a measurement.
{"formula": "C20H10Cl2N2O2", "space_group": "P-1", "property": "spin–orbit splittings at the band edges", "method": {"name": "r²SCAN with spin–orbit coupling", "program": "dft", "known_error": "In our tests on 11 semiconductors with no atom heavier than tellurium, r²SCAN's split-off energies were typically 5% under the measured ones (in Carrier and Wei, arXiv:cond-mat/0403409), while its gaps are usually too narrow, and its spin splittings have had only one test against measurement (Sakano et al., arXiv:1205.3005)."}, "notes": ["The bands, and so the gap, were made self-consistent with spin–orbit coupling, with no atom moved.", "The crystal has an inversion, which with time reversal keeps every level twofold, so no band's spins are split.", "Coordinates of k are in the reciprocal axes of the conventional cell."], "caution": "The crystal's structure or ground state is in some doubt; see the notes after the results.", "values": {"r²SCAN_gap_without_the_coupling_eV": 1.36, "r²SCAN_gap_with_the_coupling_eV": 1.36, "valence_top_at": "near k = (0.31, 0.44, −0.47)", "conduction_bottom_at": "zone-boundary point k = (0.5, −0.5, 0)", "valence_spin_splitting_meV": 0, "valence_spin_splitting_coefficient_α_eV_Å": 0, "conduction_spin_splitting_meV": 0, "conduction_spin_splitting_coefficient_α_eV_Å": 0}, "structure": {"cell": {"a": 3.743, "b": 5.739, "c": 16.68, "alpha": 95.91, "beta": 95.17, "gamma": 89.54}, "sites": [["C", "2i", 0.0031, 0.2528, 0.2167], ["C", "2i", 0.0297, 0.8611, 0.714], ["C", "2i", 0.0592, 0.121, 0.4338], ["C", "2i", 0.1275, 0.2435, 0.3642], ["C", "2i", 0.1284, 0.0955, 0.5778], ["C", "2i", 0.1354, 0.8475, 0.8577], ["C", "2i", 0.1836, 0.214, 0.5114], ["C", "2i", 0.211, 0.0784, 0.7212], ["C", "2i", 0.3062, 0.0664, 0.8661], ["C", "2i", 0.343, 0.1799, 0.7986], ["H", "2i", 0.14, 0.4198, 0.2237], ["H", "2i", 0.3278, 0.3786, 0.5201], ["H", "2i", 0.3967, 0.3407, 0.6592], ["H", "2i", 0.4099, 0.1444, 0.9254], ["H", "2i", 0.4756, 0.3488, 0.8051], ["O", "2i", 0.3131, 0.4245, 0.3716], ["N", "2i", 0.2558, 0.1873, 0.6542], ["Cl", "2i", 0.0918, 0.7038, 0.943]], "relaxed_in": "r²SCAN+rVV10", "starting_structure": "a measured one from the Crystallography Open Database"}, "ground_state": {"method": "r²SCAN+rVV10", "program": "dft", "energy_above_hull_meV_per_atom": 247, "magnetic_order": "none"}, "notes_on_the_results": {"notes": ["Without the coupling, neither edge is a threefold level that lies clear of the other bands, so no split-off energy is given.", "The remaining notes are on the crystal's structure and ground state.", "In our tests on crystals of molecules, so narrow a gap in r²SCAN+rVV10 was typically 25 to 40% narrower than HSE06's, which may itself be too narrow."]}, "run_times": {"this_property": ["r²SCAN single point, 2 runs (36 atoms): 7 s (30 k-points) and 17 s (120 k-points) on 16 vCPUs (Intel Xeon).", "r²SCAN single point with band energies, 3 runs (36 atoms, 30 k-points): from 9 s (bands at 30 k-points) to 20 s (bands at 104 k-points) on 16 vCPUs (Intel Xeon), summing to 39 s.", "r²SCAN+SOC single point with band energies (36 atoms, 30 k-points, with a search for the band edges over many further k-points): 63 s on 16 vCPUs (Intel Xeon).", "Together these used 34 vCPU-minutes."]}}